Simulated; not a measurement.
{"formula": "TiO2", "space_group": "P3_121", "property": "Bader charges", "method": {"name": "r²SCAN, with Bader's analysis of the density", "program": "our DFT code", "known_error": "In our tests on over 100 crystals, our DFT code's and VASP's mean charges of an element differed by 0.01 e in the median, and by about 0.3 e at most, in perchlorates, where our DFT code's match a calculation with all the electrons."}, "notes": ["A Bader charge is not an oxidation state: in a salt it's usually smaller, and in an alloy it also counts how the atoms share the space.", "Our own script averages the atoms' charges, and gives any maximum of the density on a bond between two like atoms of a non-metal or metalloid to those atoms.", "The remaining notes are on the crystal's structure and ground state.", "In a wide-gap oxide of Ti, V, Nb, Ta, Mo or W, the gap in r²SCAN is typically 0 to 15% below the measured edge of absorption, by our tests."], "caution": "The crystal's structure or ground state is in some doubt; see the notes after the results.", "structure": {"cell": {"a": 5.554, "c": 6.05}, "sites": [["Ti", "3a", 0.4653, 0, "1/3"], ["O", "6c", 0.1454, 0.7268, 0.4518]], "relaxed_in": "r²SCAN", "starting_structure": "a calculated one from the Alexandria database"}, "values": {"mean_charges_e": {"Ti": 2.3, "O": -1.15}, "mean_basin_volumes_Å3": {"Ti": 8.7, "O": 21.3}}, "ground_state": {"method": "r²SCAN", "program": "our DFT code", "energy_above_hull_meV_per_atom": 135, "magnetic_order": "none"}, "notes_on_the_results": {"notes": ["The basins leave out 5% of the cell, where the density is under 0.001 electrons per bohr³.", "The remaining notes are on the crystal's structure and ground state.", "The crystal's relaxation moved far from the starting structure.", "The crystal lies 135 meV per atom above another structure of this formula, a measured one (COD 7206075) in space group I4_1/amd.", "Another structure of this formula, a measured one (COD 9001681) in space group P4_2/mnm, lies 121 meV per atom below the crystal."]}, "run_times": {"this_property": ["Our DFT code, r²SCAN single point with Bader charges (9 atoms, 288 k-points): 16 s on 4 vCPUs (Intel Xeon)."]}}